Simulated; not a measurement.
{"formula": "Ca2ZrTiGe2O10", "space_group": "P-1", "property": "electronic permittivity and Born charges", "method": {"name": "HSE06 perturbation theory, with the ions held, on the structure from r²SCAN", "program": "dft", "known_error": "In our tests of HSE06 on 19 crystals without moments, the electronic permittivity was typically 2% from the measured one, and at worst 35% too low."}, "notes": ["The indices and the reflectance, at normal incidence, hold well below the gap and above the vibrations, and the polarisability is by Clausius and Mossotti's relation. A single permittivity is a mean over directions, and the single index and the reflectance follow from the mean electronic permittivity. The principal indices are listed lowest first, and the birefringence is their spread.", "Tensors have x along a and y in the plane of a and b, and a Born tensor is that of the atom at its site's listed position, with a row for each direction of the field. An element's sites are numbered in the structure's order.", "The structure's stability wasn't tested in HSE06.", "The remaining notes are on the crystal's structure and ground state.", "In a wide-gap oxide of Ti, V, Nb, Ta, Mo or W, the gap in r²SCAN is typically 0 to 15% below the measured edge of absorption, by our tests."], "structure": {"cell": {"a": 5.479, "b": 5.728, "c": 7.316, "alpha": 104.93, "beta": 101.63, "gamma": 107.1}, "sites": [["Ca", "2i", 0.3356, 0.6772, 0.7063], ["Zr", "1a", 0, 0, 0], ["Ti", "1b", 0, 0, 0.5], ["Ge", "2i", 0.3248, 0.6865, 0.2538], ["O", "2i", 0.0921, 0.9405, 0.7389], ["O", "2i", 0.0769, 0.6773, 0.3764], ["O", "2i", 0.2855, 0.3766, 0.1091], ["O", "2i", 0.3187, 0.8858, 0.1101], ["O", "2i", 0.3821, 0.2315, 0.55]], "relaxed_in": "r²SCAN", "starting_structure": "a calculated one from the Materials Project"}, "values": {"electronic_permittivity": 3.69, "refractive_index": 1.92, "principal_refractive_indices": [1.871, 1.897, 1.993], "birefringence": 0.123, "reflectance_below_the_gap": 0.099, "electronic_polarisability_Å3_per_formula_unit": 22.8, "electronic_permittivity_tensor": [[3.59, -0.06, 0.04], [-0.06, 3.58, -0.15], [0.04, -0.15, 3.9]], "born_charges_e": [{"site": "Ca", "mean": 2.46, "tensor": [[2.62, -0.07, 0.13], [-0.1, 2.6, 0.05], [0.16, 0, 2.15]]}, {"site": "Zr", "mean": 5.81, "tensor": [[4.77, -0.05, -0.27], [0.39, 5.39, -0.74], [-0.35, 0.09, 7.28]]}, {"site": "Ti", "mean": 5.57, "tensor": [[5.34, 0.17, -0.35], [-0.04, 4.92, -1.07], [0.82, -0.76, 6.46]]}, {"site": "Ge", "mean": 3.49, "tensor": [[3.59, -0.24, 0.39], [-0.34, 3.51, 0.45], [-0.2, -0.1, 3.37]]}, {"site": "O1", "mean": -2.89, "tensor": [[-1.91, 0.15, 0.59], [0.1, -1.97, 1.4], [0.57, 1.33, -4.8]]}, {"site": "O2", "mean": -2.16, "tensor": [[-2.6, 0.38, 0.6], [0.25, -2.07, -0.32], [0.58, -0.31, -1.8]]}, {"site": "O3", "mean": -2.25, "tensor": [[-1.67, -0.05, -0.27], [-0.16, -3.1, -0.88], [-0.2, -0.91, -1.97]]}, {"site": "O4", "mean": -2.15, "tensor": [[-2.14, 0.44, -0.5], [0.64, -2.26, 0.56], [-0.58, 0.56, -2.05]]}, {"site": "O5", "mean": -2.19, "tensor": [[-2.94, -0.67, -0.63], [-0.58, -1.87, -0.34], [-0.55, -0.24, -1.77]]}]}, "ground_state": {"method": "r²SCAN", "program": "dft", "energy_above_hull_meV_per_atom": 5, "magnetic_order": "none"}, "run_times": {"this_property": ["HSE06 single point (16 atoms, 12 k-points): 12 s on 16 vCPUs (AMD EPYC).", "HSE06 DFPT permittivity and Born charges with their ground state (16 atoms, 12 k-points, further k-points of its own for the field's response): 69 s on 16 vCPUs (AMD EPYC).", "Together these used 22 vCPU-minutes."]}}